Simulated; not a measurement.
{"formula": "Sc2In3", "space_group": "Fdd2", "property": "relaxed structure and formation energy", "method": {"name": "r²SCAN", "program": "dft", "known_error": "On alloys and other crystals with few anions or none in our tests, it missed measured formation enthalpies by 0.05 eV per atom and volumes by 1.5% on average. Its competing phases and elements may have used any of our builds. Put on one zero, their energies agreed within 0.13 meV per atom in nine of ten, but about one magnetic run in fifty ended in another state."}, "notes": ["A learned potential took the relaxation's first steps, and DFT finished it. No distortion of lower symmetry was looked for, except any that an order of spins or orbitals brings, so the crystal may be unstable against one.", "The hull is built from a list of measured and predicted phases of these elements, in the same method. Most of those were relaxed by a learned potential and then loosely by DFT, which in a few left the potential's cell as it was.", "In our tests the cohesive energies of 22 transition metals missed by 0.4 eV per atom on average, and a compound carries its elements' errors in proportion.", "The states at the Fermi level are averaged over about 0.1 eV.", "A label such as In1 counts that element's sites, in the structure's order.", "The formation energy is relative to hcp Sc (ferromagnetic in r²SCAN, unlike the real metal; the moments lower that metal by about 40 meV per Sc atom) and tetragonal In."], "values": {"formation_energy_eV_per_atom": -0.453, "energy_above_hull_meV_per_atom": 50, "cohesive_energy_eV_per_atom": 3.5, "band_gap_eV": 0.0, "states_at_fermi_level_per_eV_per_atom": 0.68, "unenhanced_sommerfeld_coefficient_mJ_per_K2_per_mol_of_atoms": 1.6, "density_g_per_cm3": 6.29, "volume_Å3_per_atom": 22.94, "magnetic_order": "none", "dimensions_of_bonding": 3, "is_polar": true, "nearest_neighbours_Å": {"Sc–In": 3.02, "In–In": 3.03}, "neighbours": {"Sc": "9 In at 3.02 to 3.39 Å and 4 Sc (2 at 3.55 and 2 at 3.68 Å)", "In1": "6 Sc (2 at 3.02, 2 at 3.03 and 2 at 3.39 Å) and 4 In (2 at 3.03 and 2 at 3.05 Å)", "In2": "5 In (4 at 3.03 to 3.05 and 1 at 3.46 Å) and 6 Sc at 3.10 to 3.35 Å"}, "lowest_mixture_of_other_formulas": [{"formula": "ScIn2", "space_group": "Cmmm", "share_of_atoms": 0.6, "formation_energy_eV_per_atom": -0.467, "structure_is_from": "the Materials Project"}, {"formula": "ScIn", "space_group": "P4/mmm", "share_of_atoms": 0.4, "formation_energy_eV_per_atom": -0.556, "structure_is_from": "the Materials Project"}], "energy_above_that_mixture_meV_per_atom": 50}, "structure": {"cell": {"a": 10.408, "b": 14.79, "c": 5.962}, "sites": [["Sc", "16b", 0.0547, 0.197, 0], ["In", "8a", 0, 0, 0.1005], ["In", "16b", 0.0594, 0.1091, 0.5187]], "relaxed_in": "r²SCAN", "before_relaxation": {"source": "a calculated one from the Open Quantum Materials Database", "space_group": "Fdd2", "cell": {"a": 10.429, "b": 14.808, "c": 5.946}, "sites": [["Sc", "16b", 0.0501, 0.1976, 0], ["In", "8a", 0, 0, 0.0933], ["In", "16b", 0.0571, 0.1072, 0.5223]]}}, "notes_on_the_results": {"notes": ["Another structure of this formula, one from Alexandria in space group P4/m, lies 31 meV per atom below the crystal. That structure has a formation energy of −0.484 eV per atom and 22.6 Å³ per atom, and is listed with 10 atoms in its primitive cell. On its own mesh of k-points, that structure's gap is zero in r²SCAN.", "No lower state came from starting with parallel or opposed spins."]}, "run_times": {"relaxation_and_ground_state": ["The learned potential PET-MAD, first guess at the structure, which DFT may not use (10 atoms): 18 s on 4 vCPUs (Intel Xeon).", "r²SCAN single point, 5 runs (10 atoms): from 12 s (144 k-points, light settings) to 27 s (144 k-points, spin-polarised, light settings) on 4 vCPUs, summing to 94 s.", "r²SCAN single point, 6 runs: from 10 s (10 atoms, 144 k-points, spin-polarised, light settings) to 21 s (20 atoms, 72 k-points, spin-polarised, light settings) on 16 vCPUs, summing to 1.8 min.", "r²SCAN relaxation (10 atoms, 192 k-points, 5 steps): 14 s on 16 vCPUs (Intel Xeon).", "r²SCAN single point with band energies (10 atoms, 240 k-points, bands at 195 k-points): 20 s on 16 vCPUs (Intel Xeon).", "Together these used 45 vCPU-minutes."]}}